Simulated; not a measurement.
{"property": "segregation of a dopant, solute or vacancy to a planar fault", "host": "Ti", "host_structure": "hcp", "fault": "I2 stacking fault on (0 0 0 1)", "guest": "Ir on a site of Ti", "series": ["Guests on sites of Ti at the I2 stacking fault on (0 0 0 1) in hcp Ti"], "definition": "A segregation energy is that of the cell with the guest at a site, less that with it at the reference, 10.5 Å from the fault's middle. A negative one means that the fault binds the guest.", "method": "r²SCAN, with plane waves and PAW, in a fixed periodic cell of 120 sites, in which the faults lie 23 Å apart and the guest 10.2 Å from its images. The learned potential PET-MAD, which knows no charge, relaxed 15 starts, with the guest or its neighbours pushed off each site. r²SCAN relaxed every atom, from each ideal site, keeping each start's symmetry. The plane waves faded out smoothly about a cutoff of 570 eV, with Gaussian smearing of 0.2 eV, and energies are taken to zero width. It was relaxed on 3×3×1 k-points, and its energy is on 6×6×2. The DFT code's search for lower electronic states ran on each final structure, on the coarser mesh, and included magnetic ones. PBEsol and RPBE repeated the main sites as single points on r²SCAN's structures, at 330 and 330 eV. The structures were scaled by 0.989 for PBEsol and 1.011 for RPBE, which brings the pure host to that functional's own volume. There is no spin–orbit coupling, and no vibration or temperature. Neighbours are listed out to 3.51 Å, or to 1.22 times the nearest one's distance if that is more.", "known_errors": "No segregation energy has been checked directly. The changes that they imply in an intrinsic fault's energy missed their check against four measured alloys of Cu and Ag, with 5 to 10% of solute: all fell, as measured, but the median error was 75% (8 mJ/m²), and the three of Cu fell too far. Wider or longer cells, or denser k-meshes, moved the energies of ten substitutional solutes in nonmagnetic elemental metals by 0.005 eV (5%) on average, and at most by 0.02. Larger cells weren't tried in compounds. A search with three times the starts and no symmetry changed one of 13 cases drawn at random, none of them an interstitial, by over 0.01 eV. That was Ni in TiN, by 0.06, which can leave its site in several directions. A metal's expansion is an estimate, corrected by the finer mesh's stress and a guessed stiffness, and can differ by 0.05 Å from its relaxed structure's.", "doubts": ["Some of these results are doubtful; see the notes after them."], "segregation_energy_on_the_site_nearest_the_fault's_middle_eV": {"r2SCAN": -0.174, "PBEsol": -0.119, "RPBE": -0.119}, "agreement": "The methods agree on the sign. They span 0.055, or 40% of their mean size.", "lowest_site_near_the_fault": {"height_ang": -3.51, "segregation_energy_eV": {"r2SCAN": -0.232, "PBEsol": -0.221, "RPBE": -0.192}}, "sites": [{"height_ang": -1.17, "segregation_energy_eV": {"r2SCAN": -0.174, "PBEsol": -0.119, "RPBE": -0.119}, "r2SCAN": {"without_the_guest": {"stacking": "cubic", "neighbours_ang": "3 Ti at 2.888, 3 Ti at 2.895, 6 Ti at 2.936"}, "neighbours_ang": "2 Ti at 2.773, 2 Ti at 2.801, 1 Ti at 2.834, 2 Ti at 2.867, 2 Ti at 2.953, 1 Ti at 2.967, 2 Ti at 2.982", "move_off_the_site_ang": 0.03, "moment_muB": -0.0, "segregation_on_the_coarser_mesh_eV": -0.14}}, {"height_ang": -3.51, "segregation_energy_eV": {"r2SCAN": -0.232, "PBEsol": -0.221, "RPBE": -0.192}, "r2SCAN": {"without_the_guest": {"stacking": "hexagonal", "neighbours_ang": "3 Ti at 2.883, 3 Ti at 2.888, 6 Ti at 2.936"}, "neighbours_ang": "2 Ti at 2.696, 1 Ti at 2.748, 2 Ti at 2.846, 1 Ti at 2.882, 2 Ti at 2.926, 2 Ti at 2.951, 2 Ti at 2.967", "move_off_the_site_ang": 0.11, "segregation_on_the_coarser_mesh_eV": -0.221}}, {"height_ang": -5.84, "segregation_energy_eV": {"r2SCAN": -0.041}, "r2SCAN": {"without_the_guest": {"stacking": "hexagonal", "neighbours_ang": "3 Ti at 2.868, 3 Ti at 2.883, 6 Ti at 2.936"}, "neighbours_ang": "2 Ti at 2.778, 3 Ti at 2.790, 1 Ti at 2.808, 4 Ti at 2.932, 2 Ti at 2.939", "move_off_the_site_ang": 0.01, "segregation_on_the_coarser_mesh_eV": -0.04}}, {"height_ang": -8.16, "segregation_energy_eV": {"r2SCAN": 0.001}, "r2SCAN": {"without_the_guest": {"stacking": "hexagonal", "neighbours_ang": "3 Ti at 2.868, 3 Ti at 2.876, 6 Ti at 2.936"}, "neighbours_ang": "2 Ti at 2.778, 2 Ti at 2.786, 1 Ti at 2.801, 1 Ti at 2.808, 4 Ti at 2.928, 2 Ti at 2.939", "move_off_the_site_ang": 0.01, "segregation_on_the_coarser_mesh_eV": 0.003}}, {"height_ang": -10.48, "role": "the reference", "stands_at_eV": 0.0, "r2SCAN": {"without_the_guest": {"stacking": "hexagonal", "neighbours_ang": "3 Ti at 2.871, 3 Ti at 2.876, 6 Ti at 2.936"}, "neighbours_ang": "2 Ti at 2.758, 1 Ti at 2.776, 2 Ti at 2.815, 1 Ti at 2.835, 2 Ti at 2.921, 2 Ti at 2.930, 2 Ti at 2.936", "move_off_the_site_ang": 0.05}}], "change_in_the_fault's_energy_for_each_percent_of_those_sites_mJ_per_m2": {"about": "It's an estimate for dilute guests spread at random, with no segregation. One part sums the energies on the 6 atomic planes of Ti nearest the fault, and is uncertain by about 0.6, from the reference alone. The other is from the fault's own stress, as each per cent changes the lattice by −0.118%, taken as alike along all axes.", "r2SCAN": -20.1, "its_parts": {"from_the_sites": -19.2, "from_the_lattice": -0.9}}, "relaxation_volume_at_the_reference_from_the_cell's_pressure_r2SCAN_ang3": -6.2, "clean_fault_r2SCAN": {"energy_mJ_per_m2": 343, "expansion_along_the_normal_ang": 0.08, "volume_for_each_site_ang3": 17.38}, "perfect_crystal_r2SCAN": {"space_group": "P6_3/mmc (194)", "unstrained_cell_to_which_the_indices_refer": {"a_ang": 2.936, "b_ang": 2.936, "c_ang": 4.639, "alpha": 90.0, "beta": 90.0, "gamma": 120.0}, "bulk_modulus_at_fixed_shape_and_sites_GPa": 117}, "structures_r2SCAN": {"about": "The atoms are those nearest the guest, in Å from it, with z along the fault's normal.", "cell_ang": [[8.808, -5.085, 0.0], [0.0, 10.17, 0.0], [-1.468, -0.848, 23.278]], "at_a_height_of_-1.17_ang": ["Ir 0.000 0.000 0.000", "Ti 0.020 -1.639 2.237", "Ti -1.409 0.836 2.237", "Ti 1.373 -0.839 -2.292", "Ti -0.040 1.609 -2.292", "Ti -1.430 -0.826 -2.304", "Ti 1.407 2.498 0.031", "Ti 2.867 -0.030 0.031", "Ti -1.496 -2.546 -0.021", "Ti -2.953 -0.023 -0.021", "Ti 1.495 0.863 2.412", "Ti 1.465 -2.597 -0.018", "Ti -1.516 2.567 -0.018", "Ti 2.954 1.705 -2.323", "Ti -0.024 -3.477 -2.352", "Ti -3.024 1.718 -2.352", "Ti -2.995 -1.729 2.413", "Ti 3.002 -1.743 2.404", "Ti -0.008 3.471 2.404", "Ti -0.027 -0.015 -4.626", "Ti -1.432 -0.827 4.613", "Ti 1.463 -0.876 4.644", "Ti -0.027 1.705 4.644", "Ti 4.342 -0.880 -2.283", "Ti 1.409 4.201 -2.283", "Ti -1.479 -4.171 2.335", "Ti -4.351 0.804 2.335", "Ti 2.921 -3.389 -2.301", "Ti -1.475 4.224 -2.301", "Ti 1.489 -4.187 2.364"], "at_the_reference": ["Ir 0.000 0.000 0.000", "Ti 1.414 -0.829 2.218", "Ti -0.011 1.639 2.218", "Ti -1.434 -0.828 2.227", "Ti 1.408 -0.827 -2.293", "Ti -0.012 1.633 -2.293", "Ti -1.432 -0.827 -2.303", "Ti 1.522 2.493 -0.049", "Ti 2.920 0.071 -0.049", "Ti -1.404 -2.572 -0.048", "Ti -2.929 0.070 -0.048", "Ti 1.394 -2.584 -0.048", "Ti -1.541 2.499 -0.048", "Ti 2.981 1.721 2.294", "Ti -0.008 -3.457 2.293", "Ti -2.998 1.721 2.293", "Ti 2.979 1.720 -2.384", "Ti -0.009 -3.455 -2.383", "Ti -2.997 1.720 -2.383", "Ti -0.007 -0.004 4.527", "Ti -0.007 -0.004 -4.618", "Ti 2.910 -3.384 2.266", "Ti -1.476 4.213 2.266", "Ti -4.393 -0.842 2.260", "Ti -2.926 -3.384 2.260", "Ti -0.013 5.019 -0.048", "Ti 4.340 -2.520 -0.048", "Ti 4.375 -0.844 -2.350", "Ti 1.457 4.211 -2.350", "Ti -4.362 -2.519 -0.047"]}, "notes_on_the_results": {"doubts": ["r²SCAN gave the host's atoms moments of up to 0.27 μB, though it isn't a magnet. It tends to overstate metals' magnetism."]}, "run_times": ["r²SCAN relaxation of the perfect crystal, in the DFT code (2 atoms): 17 s on 8 vCPUs (AMD EPYC).", "r²SCAN relaxation of a fault, with single points of it and of the perfect crystal, in the DFT code (10 atoms): 127 s on 16 vCPUs (AMD EPYC).", "a search of a guest's sites and forms on the learned potential PET-MAD (120 atoms): 44 s on 16 vCPUs (AMD EPYC).", "r²SCAN runs of the wide cell without a guest, in the DFT code, 2 runs (120 atoms): 131 to 194 s each on 16 vCPUs (AMD EPYC, Intel Xeon).", "r²SCAN relaxation and single point of a guest at one site, in the DFT code, 5 runs (120 atoms): 1,694 to 15,948 s each on 32 vCPUs (AMD EPYC, AMD EPYC 9755, Intel Xeon).", "PBEsol search for the perfect crystal's volume, in the DFT code (2 atoms): 5 s on 8 vCPUs (AMD EPYC).", "PBEsol single points on r²SCAN's structures, in the DFT code, 3 runs (120 atoms): 529 to 1,729 s each on 16 vCPUs (AMD EPYC, Intel Xeon).", "RPBE search for the perfect crystal's volume, in the DFT code (2 atoms): 7 s on 8 vCPUs (AMD EPYC).", "RPBE single points on r²SCAN's structures, in the DFT code, 3 runs (120 atoms): 758 to 1,075 s each on 16 vCPUs (AMD EPYC, Intel Xeon)."]}